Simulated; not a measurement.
{"formula": "MgHfIr2", "space_group": "Fm-3m", "property": "plasma frequency and Fermi velocity", "method": {"name": "r²SCAN", "program": "The DFT code and BoltzTraP2 26.3.1", "known_error": "In our tests on 28 metals, its plasma frequencies missed the measured ones by 13% in the median and were mostly too high, most of all in the magnets Fe and FeSn, at 1.7 and 2.6 times the measured."}, "notes": ["BoltzTraP2 interpolated the bands from 1771 irreducible k-points. The sums over the Fermi surface are at 300 K, without spin–orbit coupling. The plasma frequency is Drude's, unscreened. All electrons are taken to have one mean free path λ, which isn't calculated. Correlations that make electrons heavier are left out."], "values": {"plasma_frequency_eV": 1.55, "rms_fermi_velocity_1e5_m_per_s": 5.34, "resistivity_times_mean_free_path_1e-16_ohm_m2": 114}, "structure": {"cell": {"a": 6.347}, "sites": [["Mg", "4a", 0, 0, 0], ["Hf", "4b", 0.5, 0.5, 0.5], ["Ir", "8c", 0.25, 0.25, 0.25]], "relaxed_in": "r²SCAN", "starting_structure": "a calculated one from the Materials Project"}, "ground_state": {"method": "r²SCAN", "program": "dft", "energy_above_hull_meV_per_atom": 0, "magnetic_order": "none"}, "notes_on_the_results": {"notes": ["On their own k-mesh, these sums have 0.052 states per eV and atom at the Fermi level."]}, "run_times": {"this_property": ["r²SCAN single point with band energies, 8 runs (4 atoms, 9×9×9 k-mesh): from 8 s (bands at 56 k-points) to 14 s (bands at 320 k-points) on 4 vCPUs (AMD EPYC), summing to 95 s.", "r²SCAN single point with band energies (4 atoms, 9×9×9 k-mesh, bands at 1,771 k-points): 11 s on 16 vCPUs (AMD EPYC).", "BoltzTraP2, band interpolation and Boltzmann transport, 5 runs (4 atoms, 5 bands): from 11 s (120 irreducible k-points) to 61 s (1,771 irreducible k-points) on 4 vCPUs (AMD EPYC), summing to 2.0 min.", "Together these used 17 vCPU-minutes."]}}